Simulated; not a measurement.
{"step": "O–H → H on another O, sought towards the channel's middle, in a cell of charge +1", "site": "one of the stack's own O atoms", "place": "6.3 Å into the amorphous InGa₃Zn₂O₈ from interface 1, amorphous InGa₃Zn₂O₈ under amorphous Al₂O₃", "stack": "amorphous Al₂O₃ on amorphous InGa₃Zn₂O₈", "series": ["a proton's hop in amorphous InGa₃Zn₂O₈, towards the channel's middle, in a stack of amorphous Al₂O₃ on amorphous InGa₃Zn₂O₈, by its depth at interface 1, amorphous InGa₃Zn₂O₈ under amorphous Al₂O₃"], "model": "The clean cell has 270 atoms and is 11.0 × 11.0 Å in the plane. It repeats 14 Å of amorphous InGa₃Zn₂O₈ and 11 Å of amorphous Al₂O₃, with no vacuum. The periodic stack has 14 Å of amorphous InGa₃Zn₂O₈ and 11 Å of amorphous Al₂O₃, with two abrupt interfaces and no hydrogen. Both glasses were melted and quenched together, with walls to keep their cations from mixing, on the learned potential NEP89, and then annealed on the learned potential PET-MAD, while a restraint kept the layers from polarising along the normal. This one was chosen from 8 that r²SCAN relaxed, by their energies, gaps, built-in fields and odd coordinations. It was quenched as InGaZnO₄, and Ga then replaced half of the In, evenly in depth and on the sites with fewer neighbours. r²SCAN aged it by keeping whichever of 1022 local disturbances lowered it, and relaxed its atoms and its period at a fixed area. The glass rearranged on that replacement, with atoms moving by up to 2.2 Å, so a site may have other neighbours than in the InGaZnO₄ stack. It is one model of many possible local structures.", "method": "Plane-wave PAW DFT in our DFT code, with waves that fade out about a cutoff of 510 eV and end at 561, the one k-point (¼, ¼, ¼) and 0.01 eV of Gaussian smearing. A model of springs sketched routes for this step, with its possible partners and the sides from which they meet. A learned potential followed those, and proposed 2 routes. The meta-GGA r²SCAN took a single point at each one's top, and relaxed the ends of each, with all atoms free in a fixed lattice. It ran a climbing-image nudged elastic band of five inner images on 1 of them. The screened hybrid HSE06 then relaxed that route's ends and band again. The values in the double range-separated hybrid HISS are single points on HSE06's structures. A charge's periodic images are removed by this study's own solution of Komsa and Pasquarello's model for layered dielectrics. A band edge is the bulk's in the same functional, lined up by the potential in its layer. Every functional's start, top and end were solved with a search for lower electronic states. This is one step at one site of one model, and another mechanism can be lower. The energies have no vibrations, tunnelling or temperature.", "known_errors": "Against 10 measured activation energies of H₂'s reaction with dangling bonds and of the H's loss, with zero-point terms, HSE06 was 0.35 eV off on average (16% of their size). That missed our marks, but beat predicting no change between like cases. The others' mean misses were: HISS 0.36 eV (17%), r²SCAN 0.39 eV (18%). At the Si and Ge of a channel, its barriers counted from H₂ in the gas were on average 0.33 eV too low (21%), and its energies to free an H atom 0.48 eV too high (18%). Some of the measured barriers count from H₂ dissolved in the oxide, which could move that first error by 0.1 eV (6%) either way. Those are all in Si, SiGe, SiC or SiO₂, and no other material's, passivant's or step's energy was checked. In 162 cases drawn at random, a wider search from another seed found a top over 0.1 eV lower in r²SCAN for 11, by up to 1.05 eV (65% of its barrier). In 124 cases, VASP's r²SCAN barrier on the same structures differed by 0.01 eV on average (0.9%).", "notes": ["The two paths differ in whether O82–Al149, Ga34–O135, O82–Al176 and Zn60–O81 change, so some of the functionals' spread may come from that."], "conventions": "The reaction energy is the end's less the start's. Each is this route's own local minimum, with the reactants or the products side by side, and their lowest form can lie well under it. Atoms keep their numbers in the clean stack, but for added ones and the site's own H, which follow those, and z runs across the layers. Each near atom is given in one periodic image, so a bond may cross the cell's edge. An IAO charge is an atom's charge in our DFT code's intrinsic atomic orbitals. This thin cell's gap is wider than the bulk's, so it can hold a carrier on atoms that it would leave in a thick layer.", "bonds_in_HSE06": {"broken": ["Ga3–O103", "Ga34–O195", "Zn42–O195", "O82–Al149", "O224–H271"], "formed": ["Ga6–O224", "Ga34–O135", "O82–Al176", "O195–H271"]}, "barrier_eV": {"HSE06": 0.75, "HISS": 0.83, "r²SCAN": 0.73}, "reverse_barrier_eV": {"HSE06": 0.58, "HISS": 0.72, "r²SCAN": 0.54}, "reaction_energy_eV": {"HSE06": 0.17, "HISS": 0.11, "r²SCAN": 0.19}, "agreement_of_the_functionals": {"spread_of_the_barrier": "0.10 eV, or 13% of HSE06's barrier", "all_give_the_reaction_energy_one_sign": true}, "paths": {"HSE06": {"distance_along_it_angstrom": [0.0, 0.74, 1.42, 2.03, 2.63, 3.3, 3.83], "uncorrected_energy_eV": [0.0, 0.15, 0.75, 0.55, 0.28, 0.19, 0.17], "lengths_angstrom": {"Ga3–O103": [2.14, 2.15, 2.16, 2.17, 2.22, 2.49, 2.7], "Ga6–O224": [3.04, 3.01, 3.0, 2.59, 2.05, 1.96, 1.95], "Ga34–O135": [2.3, 2.18, 2.02, 1.93, 1.9, 1.86, 1.85], "Ga34–O195": [1.99, 2.05, 2.29, 2.42, 2.5, 2.64, 2.69], "Zn42–O195": [2.26, 2.35, 2.63, 2.65, 2.69, 2.63, 2.61], "O82–Al149": [2.11, 2.12, 2.14, 2.16, 2.16, 2.29, 2.57], "O82–Al176": [2.57, 2.57, 2.56, 2.54, 2.52, 2.39, 2.13], "O195–H271": [2.47, 1.91, 1.15, 0.98, 0.96, 0.97, 0.97], "O224–H271": [0.97, 0.97, 1.31, 1.99, 2.55, 2.94, 3.02]}}, "r²SCAN": {"distance_along_it_angstrom": [0.0, 0.47, 0.99, 1.43, 2.08, 2.78, 3.46], "uncorrected_energy_eV": [0.0, 0.06, 0.29, 0.73, 0.51, 0.24, 0.21], "lengths_angstrom": {"Ga3–O103": [2.14, 2.15, 2.15, 2.16, 2.18, 2.31, 2.71], "Ga6–O224": [3.03, 3.0, 3.03, 2.96, 2.47, 2.0, 1.97], "Ga34–O195": [2.01, 2.01, 2.06, 2.19, 2.33, 2.46, 2.56], "Zn42–O195": [2.24, 2.31, 2.46, 2.65, 2.67, 2.69, 2.65], "Zn60–O81": [2.63, 2.64, 2.63, 2.63, 2.6, 2.47, 2.29], "O195–H271": [2.45, 2.11, 1.64, 1.14, 0.98, 0.97, 0.97], "O224–H271": [0.97, 0.97, 1.0, 1.34, 2.06, 2.68, 2.85]}}}, "hydrogen's_vibrations_in_r²SCAN": {"moving_atoms_with_all_others_held": ["H271"], "harmonic_modes_per_cm": {"start": [731, 949, 3512], "top": ["636i", 1405, 1624], "end": [634, 935, 3510]}, "zero_point_energy_to_add_eV": {"barrier": {"H": -0.134, "D": -0.095}, "reverse_barrier": {"H": -0.127, "D": -0.09}, "reaction_energy": {"H": -0.007, "D": -0.005}}}, "rates": {"about": "Estimates as (kT/h) exp(−barrier/kT), with any zero-point term above, and with no entropy or tunnelling. They are for atoms that already lie as at that end, so the supply of a reactant isn't in them. A barrier under 0.15 eV has none, nor has a path with no top between its ends, or an end that is held or that lies over a dip. The isotope ratio is from the harmonic partition functions of the modes above. An error of 0.1 eV is a factor of 18 at 125 °C, and of 6 at 400 °C.", "forward at 125 °C": {"log10_per_second": {"HSE06": 5.1, "HISS": 4.1, "r²SCAN": 5.4}, "spread_in_decades": 1.3, "rate_over_that_with_D_for_every_moving_H": 3.5}, "forward at 400 °C": {"log10_per_second": {"HSE06": 8.5, "HISS": 7.9, "r²SCAN": 8.7}, "spread_in_decades": 0.8, "rate_over_that_with_D_for_every_moving_H": 2.3}, "reverse at 125 °C": {"log10_per_second": {"HSE06": 7.2, "HISS": 5.4, "r²SCAN": 7.7}, "spread_in_decades": 2.3, "rate_over_that_with_D_for_every_moving_H": 3.4}, "reverse at 400 °C": {"log10_per_second": {"HSE06": 9.8, "HISS": 8.7, "r²SCAN": 10.1}, "spread_in_decades": 1.4, "rate_over_that_with_D_for_every_moving_H": 2.3}}, "electrons_in_HSE06": {"gap of amorphous InGa₃Zn₂O₈, eV": 2.86, "start": {"iao_charges": {"H271": 0.38, "O195": -1.0, "O224": -0.87}}, "top": {"iao_charges": {"H271": 0.35, "O195": -0.88, "O224": -0.93}}, "end": {"iao_charges": {"H271": 0.39, "O195": -0.88, "O224": -0.94}, "localised orbitals over the valence edge of amorphous InGa₃Zn₂O₈": [{"eV": -0.07, "spin": "both", "filling": 1.0, "largest_shares": {"O237": 0.29, "O224": 0.23, "O75": 0.09, "Zn50": 0.05}}]}}, "ends_in_HSE06": {"start": [{"atom": "H271", "bonds_angstrom": {"O224": 0.968}}, {"atom": "O195", "bonds_angstrom": {"Zn50": 1.898, "Ga24": 1.912, "Ga34": 1.988, "Zn42": 2.257}, "bond_angles_degrees": [88.6, 89.1, 99.4, 106.0, 118.8, 134.6]}, {"atom": "O224", "bonds_angstrom": {"H271": 0.968, "Zn50": 2.012, "In38": 2.247, "In33": 2.286}, "bond_angles_degrees": [90.1, 94.5, 103.8, 104.1, 105.9, 151.6]}], "end": [{"atom": "H271", "bonds_angstrom": {"O195": 0.97}}, {"atom": "O195", "bonds_angstrom": {"H271": 0.97, "Ga24": 1.934, "Zn50": 1.938}, "bond_angles_degrees": [106.9, 108.3, 118.8]}, {"atom": "O224", "bonds_angstrom": {"Ga6": 1.948, "Zn50": 1.949, "In38": 2.137, "In33": 2.352}, "bond_angles_degrees": [92.1, 94.5, 97.4, 111.7, 113.4, 138.8]}]}, "near_atoms_in_HSE06_angstrom": {"start": {"H271": [0.79, 0.22, 0.69], "O195": [-1.12, 0.13, -0.88], "O224": [0.58, -0.57, 1.21], "Zn50": [-1.17, -1.21, 0.46], "Ga24": [-1.53, 1.78, 0.0], "O110": [1.01, 2.07, 1.35], "In33": [1.81, -2.23, 0.24], "O132": [-1.83, 0.92, 1.86], "In38": [0.06, 0.74, 2.97], "O243": [-0.18, -2.82, -0.27], "Ga34": [-0.54, 0.18, -2.78], "O67": [1.13, 0.87, -2.69], "O231": [-0.73, 2.71, -1.53], "Zn58": [-1.34, -2.52, -2.0], "O121": [-0.14, -1.62, -3.14], "O227": [-3.01, -1.93, -1.23], "O258": [-2.33, -2.0, 1.81], "Zn42": [-3.26, 0.04, -1.58], "O91": [-3.2, 1.86, -0.89], "O237": [3.2, -1.53, 1.53], "O256": [-2.25, 0.74, -3.21], "Ga6": [-0.9, -2.46, 3.07], "O75": [0.83, -2.96, 2.68], "O266": [-1.14, -0.88, 3.98], "O135": [-0.39, 0.1, -5.07], "Ga3": [-1.88, -0.69, 5.75], "O103": [-3.74, -0.23, 4.8], "Al149": [5.01, -3.04, 7.92], "O82": [-5.32, -2.8, 9.91], "Al176": [-4.88, -2.76, 12.44]}, "top, those over 0.1 Å from the start": {"H271": [0.0, 0.0, 0.0], "O195": [-0.82, 0.21, -0.77], "O224": [0.4, -0.6, 1.09], "Zn50": [-1.38, -1.31, 0.43], "In33": [1.7, -2.11, 0.28], "In38": [0.09, 0.7, 2.76], "Ga34": [-0.45, 0.19, -3.03], "O227": [-2.95, -1.83, -1.18], "O258": [-2.44, -2.04, 1.85]}, "end, those over 0.1 Å from the start": {"H271": [0.0, 0.39, -0.92], "O195": [-0.93, 0.23, -0.69], "O224": [0.13, -1.05, 1.72], "Zn50": [-1.37, -1.24, 0.49], "Ga24": [-1.59, 1.87, 0.1], "O110": [0.9, 2.1, 1.27], "In33": [1.66, -2.15, 0.32], "O132": [-1.97, 1.02, 1.86], "In38": [0.0, 0.76, 2.86], "Ga34": [-0.48, 0.17, -3.34], "O67": [1.01, 0.84, -2.57], "O231": [-0.76, 2.79, -1.46], "O121": [-0.16, -1.67, -3.26], "O227": [-3.01, -1.78, -1.25], "O258": [-2.57, -1.96, 1.81], "Zn42": [-3.34, 0.1, -1.71], "O237": [3.03, -1.35, 1.55], "O256": [-2.23, 0.64, -3.3], "Ga6": [-0.7, -2.23, 3.03], "O75": [0.97, -3.07, 3.09], "O266": [-1.3, -0.76, 4.04], "O135": [-0.26, 0.03, -5.18], "Ga3": [-1.7, -0.72, 5.85], "O103": [-4.06, -0.13, 4.69], "Al149": [4.92, -3.03, 7.78], "O82": [-5.26, -2.81, 10.2], "Al176": [-4.89, -2.75, 12.3]}}, "run_times": ["r²SCAN relaxation in our DFT code (270 atoms): 85 s on 16 vCPUs (AMD EPYC).", "r²SCAN single point with a search for lower states in our DFT code, 4 runs (270 to 271 atoms): 137 to 191 s each on 16 vCPUs (AMD EPYC).", "sketches of the reaction's routes from a model of springs: 3 s on 2 vCPUs (AMD EPYC).", "searches for saddles and their ends with a learned potential, and not DFT (271 atoms): 21 s on one shared H100.", "r²SCAN single point in our DFT code, 2 runs (271 atoms): 55 to 75 s each on 16 vCPUs (AMD EPYC).", "r²SCAN relaxation of a reaction's end in our DFT code, 4 runs (271 atoms): 116 to 160 s each on 16 vCPUs (AMD EPYC).", "r²SCAN elastic band in our DFT code (271 atoms): 807 s on 16 vCPUs (AMD EPYC).", "HSE06 relaxation in our DFT code (270 atoms): 25 s on one H200.", "HSE06 single point with a search for lower states in our DFT code (270 atoms): 588 s on 32 vCPUs (AMD EPYC).", "HSE06 relaxation of a reaction's end in our DFT code, 2 runs (271 atoms): 15 to 17 s each on one H200.", "HSE06 elastic band in our DFT code (271 atoms): 78 s on one H200.", "HSE06 single point with a search for lower states in our DFT code, 3 runs (271 atoms): 39 to 42 s each on one H100.", "HISS single point with a search for lower states in our DFT code, 3 runs (271 atoms): 58 to 77 s each on one H100.", "HISS single point with a search for lower states in our DFT code (270 atoms): 559 s on 32 vCPUs (AMD EPYC).", "r²SCAN displacements of hydrogen in our DFT code, 3 runs (271 atoms): 209 to 244 s each on 16 vCPUs (AMD EPYC)."]}